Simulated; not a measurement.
{"material": "amorphous Nb₀.₅Zr₀.₅O₁.₃₇N₀.₅₉ on monolayer WSe₂", "family": "amorphous insulators on monolayer channels", "design": {"channel": "WSe2", "host": "Nb", "guest": "Zr", "share": 0.5, "nitrogen": 0.3}, "what": "one cell of amorphous Nb₀.₅Zr₀.₅O₁.₃₇N₀.₅₉", "formula": "Nb17Zr17N19O48", "method": "Quenched from the melt with the learned potential PET-MAD, which also gave the vibrations, and relaxed with its cell in r²SCAN (our DFT code). The gap with vibrations is from one snapshot, so its difference from the gap at rest is noisy. A gap is at Γ. It passes over one filled level for every 20 anions, and up to as many empty ones that are spread over fewer than ten atoms. The optical permittivity is from r²SCAN in VASP.", "check_against_measurements": {"summary": "This method failed its check, against 20 barriers for holes by photoemission on MoS₂ and WS₂ of one or more layers. A change of insulator was 1.31 eV off (root mean square), where 0.5 was allowed and predicting no change gives 1.28. The values were 1.0 eV off, and the worst, one each of TiO₂ and ZnO, 2.5 eV. Three changes of channel on silica were 0.95 eV off, against 0.57. Six conduction edges by internal photoemission were from 0.4 eV too low to 1.4 eV too high. These figures are from before hydrogen was tethered to the anions in the melt. The channel's gap, which the barrier for electrons subtracts, is unchecked, as are the density, the permittivity and the bonds.", "properties": {}}, "caveats": ["By our own rule, a cell is partly crystallised if its cations' strongest Bragg peak is over half a perfect crystal's. Glassy ones have 0.15 to 0.4 of it, and some lie between.", "The hybrid's gaps of these glasses can miss those of real films by about 2 eV either way. Silica's is 9.9 eV against a measured 8.9 (Afanas'ev and Stesmans, 2000)."], "quench_ps": 13.8, "partly_crystallised": false, "gap_ev": {"r2scan": 2.611, "hse06": 3.412, "dielectric_dependent_pbe0": 3.64, "dielectric_dependent_pbe0_with_vibrations": 3.393}, "cations": {"Nb": {"anions_around": 5.588, "median_bond_angstrom": 1.979}, "Zr": {"anions_around": 6.118, "median_bond_angstrom": 2.155}}, "largest_force_left_ev_angstrom": 0.049, "structure_from_learned_potential": {"lattice_angstrom": [[11.258, 0.0, 0.0], [0.0, 11.258, 0.0], [0.0, 0.0, 11.258]], "sites_fractional": [["O", 0.6589, 0.2369, 0.4125], ["N", 0.7594, 0.7069, 0.5081], ["O", 0.1809, 0.0394, 0.7107], ["N", 0.116, 0.8423, 0.5177], ["Zr", 0.974, 0.4426, 0.9504], ["Zr", 0.6838, 0.2892, 0.0136], ["N", 0.6767, 0.6276, 0.3079], ["Zr", 0.4592, 0.495, 0.0394], ["O", 0.1239, 0.4403, 0.4256], ["O", 0.0543, 0.3173, 0.0361], ["Nb", 0.7913, 0.3681, 0.7501], ["O", 0.8621, 0.7061, 0.8682], ["Zr", 0.4876, 0.6257, 0.376], ["O", 0.6461, 0.2563, 0.8283], ["N", 0.7946, 0.41, 0.9165], ["Nb", 0.7555, 0.5715, 0.1572], ["Nb", 0.0618, 0.9093, 0.6768], ["Zr", 0.8177, 0.2689, 0.3071], ["N", 0.3905, 0.2065, 0.7987], ["Nb", 0.6897, 0.8197, 0.3814], ["O", 0.9224, 0.5051, 0.1265], ["Zr", 0.9623, 0.006, 0.2935], ["O", 0.3197, 0.6323, 0.0125], ["Nb", 0.2255, 0.8786, 0.3515], ["O", 0.9569, 0.6006, 0.5943], ["O", 0.3027, 0.8316, 0.2072], ["O", 0.8427, 0.1203, 0.1966], ["O", 0.3348, 0.9922, 0.4123], ["N", 0.6295, 0.7066, 0.766], ["N", 0.5235, 0.806, 0.3942], ["O", 0.3003, 0.1154, 0.0396], ["N", 0.9092, 0.8374, 0.6435], ["N", 0.306, 0.3827, 0.9713], ["Nb", 0.7222, 0.1169, 0.5291], ["N", 0.9627, 0.3642, 0.7484], ["O", 0.1555, 0.1827, 0.8869], ["O", 0.8576, 0.1161, 0.4241], ["O", 0.1108, 0.0829, 0.353], ["O", 0.955, 0.0741, 0.7052], ["N", 0.7274, 0.5048, 0.6562], ["Zr", 0.0788, 0.4564, 0.603], ["Zr", 0.5361, 0.5664, 0.6923], ["Nb", 0.543, 0.1396, 0.7539], ["Nb", 0.4417, 0.8298, 0.8303], ["N", 0.5328, 0.14, 0.5764], ["O", 0.2042, 0.5705, 0.6218], ["O", 0.2864, 0.7218, 0.4021], ["Zr", 0.481, 0.9522, 0.5081], ["O", 0.7114, 0.041, 0.7134], ["Nb", 0.7344, 0.5364, 0.4633], ["Zr", 0.2784, 0.7216, 0.5939], ["O", 0.089, 0.5551, 0.8759], ["O", 0.0828, 0.8707, 0.2716], ["O", 0.4759, 0.4869, 0.8466], ["O", 0.972, 0.6422, 0.3611], ["O", 0.8483, 0.4379, 0.3891], ["N", 0.4845, 0.999, 0.8198], ["O", 0.3605, 0.6752, 0.7693], ["Zr", 0.2025, 0.6878, 0.8821], ["Nb", 0.3485, 0.3662, 0.8045], ["O", 0.8798, 0.873, 0.3837], ["O", 0.832, 0.1312, 0.9323], ["O", 0.775, 0.2444, 0.6289], ["Nb", 0.8395, 0.018, 0.8205], ["N", 0.8162, 0.7147, 0.0926], ["O", 0.0982, 0.2592, 0.5552], ["O", 0.6383, 0.1172, 0.0669], ["O", 0.997, 0.298, 0.2955], ["Nb", 0.2843, 0.6651, 0.1734], ["Zr", 0.0201, 0.4887, 0.2843], ["O", 0.9799, 0.9137, 0.8639], ["O", 0.7575, 0.9084, 0.9491], ["O", 0.4373, 0.6286, 0.5547], ["O", 0.464, 0.3819, 0.6468], ["O", 0.2274, 0.2894, 0.2141], ["Zr", 0.2943, 0.0543, 0.8716], ["O", 0.3569, 0.2879, 0.432], ["N", 0.2951, 0.8692, 0.8953], ["Nb", 0.9411, 0.8057, 0.0022], ["N", 0.6324, 0.5689, 0.0431], ["Zr", 0.0824, 0.2068, 0.7263], ["O", 0.0904, 0.748, 0.0224], ["O", 0.4048, 0.8613, 0.6363], ["O", 0.1533, 0.5734, 0.2026], ["O", 0.2036, 0.3656, 0.7235], ["N", 0.4136, 0.57, 0.2166], ["Zr", 0.6797, 0.7223, 0.9478], ["Nb", 0.5007, 0.3089, 0.499], ["Zr", 0.1609, 0.2548, 0.3816], ["Nb", 0.2168, 0.2619, 0.0502], ["O", 0.6985, 0.9097, 0.2197], ["Nb", 0.7515, 0.006, 0.0998], ["O", 0.9274, 0.9392, 0.1113], ["O", 0.5237, 0.7971, 0.9737], ["N", 0.5768, 0.4685, 0.4554], ["O", 0.526, 0.3377, 0.0582], ["O", 0.7437, 0.3602, 0.1743], ["Nb", 0.9588, 0.7555, 0.4842], ["O", 0.148, 0.7785, 0.7352], ["Zr", 0.8064, 0.6829, 0.6964], ["N", 0.6711, 0.9562, 0.4867]]}, "structure_after_r2scan": {"lattice_angstrom": [[11.244, -0.009, 0.16], [-0.009, 11.259, -0.07], [0.16, -0.07, 11.165]], "sites_fractional": [["O", 0.662, 0.2284, 0.4118], ["N", 0.7666, 0.7053, 0.5046], ["O", 0.1818, 0.0366, 0.7191], ["N", 0.1167, 0.847, 0.5114], ["Zr", 0.9741, 0.4444, 0.9458], ["Zr", 0.6742, 0.298, 0.0193], ["N", 0.6823, 0.6244, 0.3122], ["Zr", 0.4523, 0.5013, 0.0427], ["O", 0.122, 0.4332, 0.4256], ["O", 0.0491, 0.3242, 0.0442], ["Nb", 0.7888, 0.3677, 0.7518], ["O", 0.8579, 0.7043, 0.8687], ["Zr", 0.4972, 0.6189, 0.3739], ["O", 0.6461, 0.2598, 0.8314], ["N", 0.7932, 0.4145, 0.9185], ["Nb", 0.7559, 0.571, 0.1576], ["Nb", 0.0644, 0.9057, 0.6717], ["Zr", 0.8186, 0.2661, 0.3076], ["N", 0.3901, 0.2068, 0.8045], ["Nb", 0.691, 0.8178, 0.3786], ["O", 0.9227, 0.5068, 0.1276], ["Zr", 0.9642, 0.006, 0.2885], ["O", 0.3166, 0.6407, 0.0222], ["Nb", 0.2219, 0.8962, 0.3449], ["O", 0.95, 0.5915, 0.5907], ["O", 0.3048, 0.8466, 0.2039], ["O", 0.842, 0.121, 0.1943], ["O", 0.3406, 0.9964, 0.416], ["N", 0.6263, 0.7086, 0.7671], ["N", 0.5254, 0.8031, 0.3943], ["O", 0.2861, 0.1184, 0.0467], ["N", 0.9132, 0.8311, 0.6449], ["N", 0.2988, 0.3908, 0.9722], ["Nb", 0.7251, 0.1115, 0.5313], ["N", 0.962, 0.3607, 0.751], ["O", 0.1542, 0.1909, 0.8885], ["O", 0.8624, 0.1117, 0.4228], ["O", 0.125, 0.0724, 0.3439], ["O", 0.957, 0.0679, 0.6984], ["N", 0.7237, 0.5031, 0.6562], ["Zr", 0.0794, 0.4552, 0.6041], ["Zr", 0.5279, 0.57, 0.6961], ["Nb", 0.5431, 0.1422, 0.7562], ["Nb", 0.4447, 0.8322, 0.8313], ["N", 0.5343, 0.14, 0.5793], ["O", 0.2029, 0.5723, 0.6133], ["O", 0.2808, 0.7274, 0.3894], ["Zr", 0.4813, 0.952, 0.5097], ["O", 0.712, 0.0422, 0.7138], ["Nb", 0.7434, 0.5326, 0.4705], ["Zr", 0.2783, 0.7226, 0.5842], ["O", 0.09, 0.557, 0.869], ["O", 0.08, 0.8681, 0.266], ["O", 0.4745, 0.4858, 0.8494], ["O", 0.9809, 0.6346, 0.3601], ["O", 0.8535, 0.4359, 0.3837], ["N", 0.486, 0.9991, 0.8199], ["O", 0.364, 0.6712, 0.7684], ["Zr", 0.2078, 0.6887, 0.8825], ["Nb", 0.3454, 0.3665, 0.8049], ["O", 0.8809, 0.87, 0.3788], ["O", 0.8367, 0.1321, 0.9279], ["O", 0.7769, 0.2429, 0.6285], ["Nb", 0.8394, 0.0152, 0.8193], ["N", 0.8104, 0.7176, 0.095], ["O", 0.1059, 0.2535, 0.5562], ["O", 0.6381, 0.1229, 0.0675], ["O", 0.9999, 0.2829, 0.2992], ["Nb", 0.2838, 0.6739, 0.1902], ["Zr", 0.028, 0.4755, 0.2768], ["O", 0.9783, 0.913, 0.864], ["O", 0.7547, 0.9098, 0.9492], ["O", 0.4372, 0.6259, 0.5498], ["O", 0.4637, 0.3822, 0.6474], ["O", 0.22, 0.3119, 0.2167], ["Zr", 0.2913, 0.0552, 0.8763], ["O", 0.3627, 0.2844, 0.428], ["N", 0.2953, 0.8687, 0.8958], ["Nb", 0.9385, 0.8059, 0.0009], ["N", 0.6308, 0.5665, 0.0458], ["Zr", 0.0826, 0.202, 0.727], ["O", 0.0859, 0.7481, 0.0194], ["O", 0.4034, 0.8567, 0.6354], ["O", 0.1555, 0.5739, 0.2022], ["O", 0.2037, 0.3651, 0.7224], ["N", 0.4116, 0.573, 0.2207], ["Zr", 0.6758, 0.7212, 0.9522], ["Nb", 0.505, 0.3071, 0.4966], ["Zr", 0.1689, 0.2505, 0.3826], ["Nb", 0.2103, 0.2696, 0.0528], ["O", 0.6916, 0.9152, 0.2211], ["Nb", 0.7477, 0.0097, 0.1004], ["O", 0.9233, 0.9404, 0.1105], ["O", 0.5208, 0.799, 0.9774], ["N", 0.5843, 0.4611, 0.4516], ["O", 0.5144, 0.3418, 0.0652], ["O", 0.7424, 0.3588, 0.1773], ["Nb", 0.958, 0.7527, 0.4759], ["O", 0.1535, 0.7782, 0.7312], ["Zr", 0.8062, 0.6823, 0.6973], ["N", 0.6735, 0.952, 0.4895]]}, "run_times": ["r²SCAN and HSE06 on the channel in our DFT code, 2 runs (3 to 12 atoms): 24 to 45 s each on 16 vCPUs (AMD EPYC, Intel Xeon).", "melt, quench and vibrations of the glass with PET-MAD, 6 runs (101 atoms): 1,471 to 3,587 s each on 4 vCPUs (AMD EPYC).", "r²SCAN relaxation of the glass in our DFT code, 6 runs (101 atoms): 143 to 1,300 s each on 16 vCPUs (AMD EPYC, Intel Xeon).", "levels of the glass in our DFT code, once with HSE06 and twice with dielectric-dependent PBE0, 6 runs (101 atoms): 214 to 503 s each on 16 vCPUs (AMD EPYC, Intel Xeon).", "melt and quench of the film with PET-MAD, 16 runs (130 atoms): 1,926 to 2,687 s each on 4 vCPUs (AMD EPYC).", "relaxation of the sheet on the film with PET-MAD and D3, 16 runs (166 atoms): 415 to 777 s each on 4 vCPUs (AMD EPYC).", "r²SCAN+rVV10 relaxation of the stack in our DFT code, 16 runs (166 atoms): 71 to 178 s each on 16 vCPUs (AMD EPYC, Intel Xeon)."]}